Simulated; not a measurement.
{"formula": "CoAs3", "space_group": "Im-3", "property": "the gap and the moments in a hybrid functional", "method": {"name": "a hybrid functional, starting from the crystal as relaxed in r²SCAN", "program": "dft", "settings": {"hybrid": "PBE0"}, "run_in": "PBE0", "as_run": ["The DFT code calculated the crystal as relaxed in r²SCAN, with no atom moved, in PBE0, which has 25% exact exchange at every range, with the rest of exchange and correlation from PBE."], "in_general": "Bands and any moments are made self-consistent in the hybrid from the ground state's magnetic order, with atoms held and without spin–orbit coupling. The less a crystal screens, the more exact exchange it needs. In our tests against 125 nonmagnetic solids' measured gaps, HSE06 was mostly nearer where PBE0 gave under 5 eV, which averaged 0.5 too wide. PBE0 was nearer above. Beyond 6.5 eV both fell short. The DFT code gives the levels and the moments, and our own scripts find the band edges among them.", "caveats": ["If this gap lies between the filled and the empty d levels of Co, a hybrid may overstate it, since in pyrite HSE06 sets such levels over 1 eV farther apart than GW does (Zhang and Jiang, 2021, Front. Chem. 9, 747972)."]}, "notes": ["The DFT code calculated the crystal as relaxed in r²SCAN, with no atom moved, in PBE0, which has 25% exact exchange at every range, with the rest of exchange and correlation from PBE."], "structure": {"cell": {"a": 8.201}, "sites": [["Co", "8c", 0.25, 0.25, 0.25], ["As", "24g", 0, 0.1507, 0.3418]], "relaxed_in": "r²SCAN", "starting_structure": "a measured one from the Crystallography Open Database"}, "values": {"band_gap_by_PBE0_in_eV": 1.2}, "notes_on_the_results": {"notes": ["Band gap (PBE0): 1.20 eV, indirect, from Γ to H. The least direct gap is 1.23 eV, at Γ. If this gap lies between the filled and the empty d levels of Co, a hybrid may overstate it, since in pyrite HSE06 sets such levels over 1 eV farther apart than GW does (Zhang and Jiang, 2021, Front. Chem. 9, 747972). r²SCAN's own gap is 0.18 eV, and direct."]}, "run_times": {"this_calculation": ["PBE0 single point (16 atoms, 4×4×4 k-mesh): 54 s on 16 vCPUs (AMD EPYC).", "PBE0 single point with band energies, 2 runs (16 atoms, 4×4×4 k-mesh): 60 s (bands at 1 k-point) and 73 s (bands at 2 k-points) on 16 vCPUs (AMD EPYC).", "Together these used 50 vCPU-minutes."]}}